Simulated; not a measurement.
{"formula": "MoTe2", "space_group": "P-6m2", "property": "electric field gradients and quadrupole couplings", "method": {"name": "r²SCAN+rVV10", "program": "dft", "known_error": "In our tests on 74 crystals, 83 quadrupole couplings of various elements lay typically 10% from the measured ones, and within 25% four times in five, though small ones can be far off."}, "notes": ["The gradients are for atoms at rest. Vzz is the tensor's principal value of largest size. A coupling is the size of eQVzz/h, for the isotope's tabulated quadrupole moment Q (Stone, IAEA, INDC(NDS)-0833, 2021). A site's number counts its element's sites in the structure's order.", "Spin–orbit coupling is left out, which can move the gradients at and beside Te. In our tests it moved some heavy elements' by next to nothing, and Bi's in Bi₂Se₃ by over half.", "The remaining notes are on the crystal's structure and ground state.", "Without spin–orbit coupling, a narrow gap in r²SCAN+rVV10 of a compound of Sb, Te, Hg or Tl can be too wide as well as too narrow."], "values": {"sites": {"Mo1": {"Vzz_1e21_V_per_m2": -7.13, "asymmetry": 0.0, "Vzz_axis": "along c", "isotope": "95Mo", "quadrupole_coupling_size_MHz": 3.79, "highest_NQR_line_MHz": 1.14}, "Mo2": {"Vzz_1e21_V_per_m2": -7.04, "asymmetry": 0.0, "Vzz_axis": "along c", "isotope": "95Mo", "quadrupole_coupling_size_MHz": 3.74, "highest_NQR_line_MHz": 1.12}, "Te1": {"Vzz_1e21_V_per_m2": -19.5, "asymmetry": 0.0}, "Te2": {"Vzz_1e21_V_per_m2": -20.6, "asymmetry": 0.0}, "Te3": {"Vzz_1e21_V_per_m2": -19.5, "asymmetry": 0.0}}}, "structure": {"cell": {"a": 3.54, "c": 22.015}, "sites": [["Mo", "1a", 0, 0, 0], ["Mo", "2h", "1/3", "2/3", 0.3222], ["Te", "2g", 0, 0, 0.2406], ["Te", "2g", 0, 0, 0.4037], ["Te", "2h", "1/3", "2/3", 0.0815]], "relaxed_in": "r²SCAN+rVV10", "starting_structure": "a calculated one from the Alexandria database"}, "ground_state": {"method": "r²SCAN+rVV10", "program": "dft", "energy_above_hull_meV_per_atom": 11, "magnetic_order": "none"}, "notes_on_the_results": {"notes": ["By Löwdin's projections, Mo1's d orbitals hold 5.46 electrons, and dxy + dx²−y² − (dxz + dyz)/2 − dz² is −0.01, with z along the axis of Vzz; Mo2's d orbitals hold 5.46 electrons, and dxy + dx²−y² − (dxz + dyz)/2 − dz² is −0.01, with z along the axis of Vzz. These counts move charge from anions to cations, so they compare only between sites with like neighbours, and to about 0.03 electron. A positive imbalance makes Vzz more positive, but uneven p orbitals, which aren't counted, often outweigh it.", "The remaining notes are on the crystal's structure and ground state.", "The crystal lies 11 meV per atom above another structure of this formula, a measured one (COD 9009147) in space group P6_3/mmc."]}, "run_times": {"this_property": ["r²SCAN+rVV10 single point with electric field gradients (9 atoms, 242 k-points): 22 s on 4 vCPUs (AMD EPYC).", "r²SCAN+rVV10 single point (9 atoms, 242 k-points): 28 s on 4 vCPUs (AMD EPYC).", "Together these used 3.3 vCPU-minutes."]}}